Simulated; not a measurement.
{"material": "amorphous Zr₅₉Hf₄₁ oxynitride with 5% N", "family": "amorphous high-κ oxides", "design": {"base": "Zr", "second": "Hf", "second_percent": 41, "third": null, "third_percent": 0, "fourth": null, "fourth_percent": 0, "nitrogen": 5}, "nominal_atomic_percent": {"Hf": 13.89, "N": 3.31, "O": 62.81, "Zr": 19.99}, "method": "One cell of this glass, which learned potentials quenched from the melt and DFT then relaxed. One cell's values scatter about the glass's. Springs kept the hot anions from pairing. So fast a quench leaves more disorder than a real glass has, and the composition may really crystallise or unmix. VASP then calculated the cells in r²SCAN+rVV10 at one k-point, without spin. A cell counts as relaxed if no force is over 0.15 eV/Å. A learned potential proposes how the ions follow a strain or a field, and directions in which it slides are pinned. That can leave one cell's modulus a fifth too high. The moduli are Voigt's averages, an upper bound. Neighbours are counted within 1.32 times the cation's usual distance to its three nearest anions, and their means are over the cations. The mean bond length averages each kind of bond's median. The formation energy is from the elements' crystals and molecules, whose runs had their own cutoff and k-meshes, with no correction. The electrons' responses are plain r²SCAN's. The spectrum is of independent electrons on a finer mesh, with the empty bands raised by HSE06's shift. Tauc's line is fitted where α is 30,000 to 200,000 per cm, and no gap is given where it ends well below the cells' lowest transitions. The index is at 633 nm, from ε∞ in a finite field, with that spectrum's dispersion.", "check_against_measurements": {"summary": "Against measurements on dense films and bulk glasses of oxides and oxynitrides, this method's mean error, and its root-mean-square error in a change, were: density 1% low and 5% (45 cases); Young's modulus 18% low and 21% (29 cases); index 1% high and 3% (34 cases); dielectric constant κ 3% low and 37% (76 cases); Tauc gap 13% low and 23% (31 cases, and 1 with no value). Over amorphous materials of all sorts, they were 1% high and 2% for 50 bond lengths, and 1% high and 13% for 53 coordination numbers. No formation energy or thermal conductivity was compared.", "properties": {"density": {"bar": "met", "least_change_taken_as_resolved": "12%"}, "Young's modulus": {"bar": "missed, with an error in a change of 21% (23% among films), against a bar of 11% and 64% for predicting no change", "least_change_taken_as_resolved": "26%"}, "refractive index": {"bar": "missed, with an error in a change of 4.1% among films, against a bar of 3.5% and 19% for predicting no change", "least_change_taken_as_resolved": "7%"}, "dielectric constant κ": {"bar": "missed, with an error in a change of 37% (45% among films), against a bar of 15% and 90% for predicting no change", "least_change_taken_as_resolved": "57%"}, "Tauc gap": {"bar": "missed, with an error in a change of 23%, against a bar of 9% and 39% for predicting no change", "least_change_taken_as_resolved": "26%"}, "mean bond length": {"bar": "missed, with an error in a change of 2.7% among films, against a bar of 2% and 22% for predicting no change", "least_change_taken_as_resolved": "4%"}, "mean coordination number": {"bar": "missed, with an error in a change of 13% (15% among films), against a bar of 10% and 69% for predicting no change", "least_change_taken_as_resolved": "17%"}}}, "known_limit": "In the comparison with measurements, five of nine films with much La or Zr had a calculated κ of 1.6 to 1.8 times the measured one, though two of LaLuO₃ had a third too little. So a rise in κ that comes from adding either may not be real.", "atoms_in_the_cell": {"Hf": 13, "N": 2, "O": 61, "Zr": 19}, "density_g_per_cm3": 7.28, "youngs_modulus_gpa": 145.421, "mean_coordination": 6.625, "mean_bond_length_angstrom": 2.141, "formation_energy_ev_per_atom": -3.632, "static_dielectric_constant": 22.812, "refractive_index": 2.204, "tauc_gap_ev": 4.38, "bulk_modulus_gpa": 142.197, "shear_modulus_gpa": 54.688, "electronic_dielectric_constant": 4.684, "hse06_gap_between_levels_at_gamma_ev": 4.294, "failures": [], "structure_from_the_learned_potential": {"cubic_cell_side_angstrom": 10.52, "positions_angstrom": {"Hf": [[10.095, 8.347, 10.109], [0.013, 2.196, 5.997], [7.924, 5.659, 5.528], [2.871, 8.143, 3.845], [10.453, 5.609, 8.197], [5.239, 1.178, 9.787], [10.017, 4.567, 3.274], [2.103, 5.888, 1.305], [7.82, 3.673, 8.195], [10.213, 7.826, 2.688], [7.472, 2.304, 4.087], [2.452, 3.896, 9.115], [4.972, 5.259, 3.479]], "N": [[9.214, 4.339, 9.545], [6.338, 7.572, 9.904]], "O": [[9.189, 6.389, 3.853], [4.162, 9.515, 4.66], [6.126, 6.378, 4.789], [6.49, 2.663, 5.763], [1.063, 3.82, 7.519], [2.015, 0.82, 1.592], [6.272, 5.963, 1.727], [9.404, 9.205, 3.977], [0.766, 2.805, 2.417], [7.023, 1.275, 2.396], [8.566, 9.582, 9.574], [3.676, 4.636, 7.624], [8.722, 2.073, 7.15], [3.617, 2.144, 8.748], [6.572, 5.092, 7.183], [6.774, 0.284, 4.748], [0.302, 5.034, 1.453], [0.991, 9.895, 9.915], [9.355, 1.608, 4.315], [3.646, 10.366, 9.979], [1.234, 1.083, 4.534], [0.513, 7.75, 8.377], [3.955, 1.394, 3.593], [2.972, 4.138, 0.649], [6.116, 2.352, 8.223], [3.281, 6.723, 5.352], [9.723, 9.553, 1.48], [7.226, 1.719, 10.343], [9.045, 7.17, 1.068], [1.075, 0.872, 7.077], [3.019, 4.334, 3.344], [6.608, 4.335, 10.008], [6.522, 8.696, 3.094], [5.759, 8.02, 7.174], [6.049, 10.188, 8.553], [2.801, 2.612, 5.931], [8.042, 9.82, 6.725], [1.373, 9.229, 2.837], [3.854, 6.7, 2.471], [8.828, 6.945, 8.97], [8.383, 4.063, 4.397], [3.535, 7.133, 7.983], [4.714, 0.916, 6.476], [9.061, 4.776, 6.933], [1.308, 6.604, 3.219], [8.267, 7.466, 6.272], [1.115, 7.681, 0.845], [1.047, 6.095, 6.477], [4.509, 4.516, 5.361], [1.161, 2.399, 9.793], [8.535, 3.832, 1.823], [1.424, 5.526, 9.667], [4.757, 2.187, 0.972], [1.752, 9.011, 5.356], [2.982, 9.689, 7.609], [5.979, 10.018, 0.877], [5.967, 3.584, 3.081], [0.526, 3.884, 4.875], [9.522, 1.45, 1.164], [3.676, 7.858, 0.096], [3.942, 9.203, 2.247]], "Zr": [[2.901, 0.38, 5.565], [5.431, 7.841, 1.318], [7.718, 8.885, 4.815], [2.367, 9.402, 0.919], [8.019, 0.083, 0.781], [6.799, 0.833, 6.856], [0.238, 0.696, 2.798], [5.353, 10.512, 3.066], [6.643, 3.22, 1.173], [4.901, 6.219, 6.678], [2.269, 4.617, 5.622], [1.937, 7.87, 6.961], [10.194, 3.236, 0.479], [4.653, 2.94, 6.737], [2.957, 2.578, 2.224], [7.664, 6.043, 0.022], [4.51, 8.667, 8.862], [1.979, 0.715, 8.825], [7.545, 8.365, 8.137]]}}, "structure_relaxed_by_dft": {"cubic_cell_side_angstrom": 10.488, "positions_angstrom": {"Hf": [[10.058, 8.318, 10.082], [0.031, 2.204, 5.999], [7.893, 5.615, 5.472], [2.909, 8.151, 3.861], [10.407, 5.594, 8.15], [5.223, 1.166, 9.765], [10.113, 4.657, 3.238], [2.099, 5.873, 1.243], [7.778, 3.651, 8.159], [10.16, 7.825, 2.695], [7.478, 2.325, 4.084], [2.444, 3.881, 9.078], [4.937, 5.245, 3.463]], "N": [[9.18, 4.335, 9.491], [6.32, 7.549, 9.889]], "O": [[9.086, 6.469, 3.867], [4.184, 9.478, 4.658], [6.091, 6.361, 4.767], [6.533, 2.701, 5.772], [1.049, 3.787, 7.493], [1.961, 0.808, 1.619], [6.2, 5.917, 1.721], [9.404, 9.28, 3.957], [0.713, 2.827, 2.436], [7.001, 1.303, 2.393], [8.533, 9.553, 9.549], [3.654, 4.627, 7.59], [8.709, 2.038, 7.155], [3.609, 2.138, 8.71], [6.541, 5.072, 7.166], [6.774, 0.284, 4.734], [0.329, 4.968, 1.338], [0.979, 9.854, 9.889], [9.332, 1.594, 4.351], [3.625, 10.335, 9.963], [1.252, 1.101, 4.525], [0.488, 7.737, 8.336], [3.932, 1.383, 3.58], [2.988, 4.127, 0.627], [6.098, 2.331, 8.206], [3.269, 6.708, 5.327], [9.695, 9.514, 1.46], [7.213, 1.724, 10.311], [9.034, 7.124, 1.09], [1.074, 0.851, 7.057], [3.009, 4.3, 3.343], [6.572, 4.313, 9.956], [6.538, 8.68, 3.051], [5.737, 7.992, 7.155], [6.028, 10.155, 8.519], [2.796, 2.598, 5.933], [8.041, 9.761, 6.7], [1.382, 9.139, 2.846], [3.779, 6.686, 2.477], [8.806, 6.905, 8.973], [8.448, 4.071, 4.303], [3.516, 7.104, 7.964], [4.735, 0.926, 6.422], [9.032, 4.739, 6.883], [1.155, 6.402, 3.192], [8.239, 7.408, 6.262], [1.099, 7.655, 0.863], [1.04, 6.083, 6.445], [4.503, 4.495, 5.337], [1.16, 2.386, 9.778], [8.473, 3.951, 1.718], [1.451, 5.543, 9.589], [4.727, 2.169, 0.983], [1.754, 9.001, 5.336], [2.993, 9.665, 7.581], [5.945, 10.015, 0.864], [5.973, 3.585, 3.11], [0.541, 3.876, 4.86], [9.45, 1.445, 1.246], [3.646, 7.812, 0.101], [3.939, 9.188, 2.241]], "Zr": [[2.905, 0.399, 5.578], [5.414, 7.81, 1.311], [7.726, 8.832, 4.794], [2.347, 9.374, 0.928], [7.982, 0.076, 0.786], [6.809, 0.819, 6.838], [0.191, 0.67, 2.861], [5.353, 0.014, 3.052], [6.606, 3.225, 1.178], [4.886, 6.191, 6.662], [2.273, 4.603, 5.604], [1.923, 7.858, 6.944], [10.124, 3.201, 0.474], [4.662, 2.936, 6.72], [2.914, 2.564, 2.216], [7.685, 5.964, 0.056], [4.505, 8.62, 8.845], [1.972, 0.709, 8.806], [7.522, 8.32, 8.117]]}}, "run_times": ["melt and quench on the learned potential PET-MAD-S 1.6 (with VASP's single points, to correct its pressure), 6 runs (95 to 101 atoms): 6,926 to 11,634 s each on 4 vCPUs (AMD EPYC).", "r²SCAN+rVV10 relaxation in VASP, 6 runs (95 to 101 atoms): 214 to 540 s each on 16 vCPUs (AMD EPYC, Intel Xeon).", "r²SCAN response to a field in VASP, 4 runs (95 to 100 atoms): 1,597 to 1,911 s each on 16 vCPUs (AMD EPYC, Intel Xeon).", "r²SCAN+rVV10 force constants in VASP, 4 runs (95 to 100 atoms): 559 to 881 s each on 16 vCPUs (Intel Xeon).", "r²SCAN+rVV10 elastic constants in VASP, 6 runs (95 to 101 atoms): 802 to 1,366 s each on 16 vCPUs (AMD EPYC, Intel Xeon).", "HSE06 levels in VASP, 4 runs (95 to 100 atoms): 126 to 337 s each on 16 vCPUs (AMD EPYC, Intel Xeon).", "r²SCAN optical spectrum in VASP, 4 runs (95 to 100 atoms): 350 to 1,339 s each on 16 vCPUs (AMD EPYC)."]}